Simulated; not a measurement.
{"formula": "SrCaPd5Ge2", "space_group": "P4/mmm", "property": "relaxed structure and formation energy", "method": {"name": "r²SCAN", "program": "dft", "known_error": "On alloys and other crystals with few anions or none in our tests, it missed measured formation enthalpies by 0.05 eV per atom and volumes by 1.5% on average. Its competing phases and elements may have used any of our builds. Put on one zero, their energies agreed within 0.13 meV per atom in nine of ten, but about one magnetic run in fifty ended in another state."}, "notes": ["A learned potential took the relaxation's first steps, and DFT finished it. No distortion of lower symmetry was looked for, except any that an order of spins or orbitals brings, so the crystal may be unstable against one.", "The hull is built from a list of measured and predicted phases of these elements, in the same method. Most of those were relaxed by a learned potential and then loosely by DFT, which in a few left the potential's cell as it was.", "In our tests the cohesive energies of 22 transition metals missed by 0.4 eV per atom on average, and a compound carries its elements' errors in proportion.", "The states at the Fermi level are averaged over about 0.1 eV.", "A label such as Pd1 counts that element's sites, in the structure's order.", "Our list of phases has no other structure of this formula, so none was compared."], "values": {"formation_energy_eV_per_atom": -0.649, "energy_above_hull_meV_per_atom": 90, "cohesive_energy_eV_per_atom": 4.22, "band_gap_eV": 0.0, "states_at_fermi_level_per_eV_per_atom": 0.45, "unenhanced_sommerfeld_coefficient_mJ_per_K2_per_mol_of_atoms": 1.07, "density_g_per_cm3": 7.92, "volume_Å3_per_atom": 18.75, "magnetic_order": "none", "dimensions_of_bonding": 3, "is_polar": false, "nearest_neighbours_Å": {"Pd–Ge": 2.44, "Pd–Pd": 3.03, "Sr–Pd": 3.03, "Ca–Pd": 3.24}, "neighbours": {"Sr": "12 Pd (8 at 3.03 and 4 at 3.05 Å) [cuboctahedron]", "Ca": "8 Pd at 3.24 Å and 8 Ge at 3.30 Å", "Pd1": "8 Pd at 3.03 Å, 4 Sr at 3.05 Å and 2 Ge at 3.27 Å", "Pd2": "2 Ge at 2.44 Å (124° apart), 2 Sr at 3.03 Å, 6 Pd (2 at 3.03 and 4 at 3.05 Å) and 2 Ca at 3.24 Å", "Ge": "5 Pd (4 at 2.44 and 1 at 3.27 Å), 1 Ge at 2.54 Å and 4 Ca at 3.30 Å"}, "lowest_mixture_of_other_formulas": [{"formula": "SrPd3Ge", "space_group": "I4_1md", "share_of_atoms": 0.556, "formation_energy_eV_per_atom": -0.696, "structure_is_by_analogy": true}, {"formula": "CaPd2Ge", "space_group": "Pnma", "share_of_atoms": 0.444, "formation_energy_eV_per_atom": -0.793, "structure_is_from": "Alexandria"}], "energy_above_that_mixture_meV_per_atom": 90}, "structure": {"cell": {"a": 4.309, "c": 9.089}, "sites": [["Sr", "1a", 0, 0, 0], ["Ca", "1b", 0, 0, 0.5], ["Pd", "1c", 0.5, 0.5, 0], ["Pd", "4i", 0, 0.5, 0.2341], ["Ge", "2h", 0.5, 0.5, 0.3603]], "relaxed_in": "r²SCAN", "before_relaxation": {"source": "a calculated one from the Alexandria database", "space_group": "P4/mmm", "cell": {"a": 4.39, "c": 9.004}, "sites": [["Sr", "1a", 0, 0, 0], ["Ca", "1b", 0, 0, 0.5], ["Pd", "1c", 0.5, 0.5, 0], ["Pd", "4i", 0, 0.5, 0.2347], ["Ge", "2h", 0.5, 0.5, 0.3589]]}}, "notes_on_the_results": {"notes": ["The formation energy is relative to fcc Sr (ferromagnetic in r²SCAN, unlike the real metal; the moments lower that metal by about 8 meV per Sr atom), fcc Ca, fcc Pd (ferromagnetic in r²SCAN, unlike the real metal; the moments lower that metal by about 10 meV per Pd atom) and diamond Ge.", "No lower state came from starting with parallel spins."]}, "run_times": {"relaxation_and_ground_state": ["The learned potential PET-MAD, first guess at the structure, which DFT may not use (9 atoms): 11 s on 4 vCPUs (Intel Xeon).", "r²SCAN single point, 5 runs (9 atoms): from 10 s (192 k-points, light settings) to 19 s (192 k-points, spin-polarised, light settings) on 4 vCPUs, summing to 71 s.", "r²SCAN relaxation (9 atoms, 216 k-points, 5 steps): 19 s on 4 vCPUs (AMD EPYC).", "r²SCAN single point with band energies (9 atoms, 294 k-points, bands at 144 k-points): 12 s on 16 vCPUs (AMD EPYC).", "Together these used 9.9 vCPU-minutes."]}}